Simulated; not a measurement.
{"formula": "Si2ON2", "space_group": "Cmc2_1", "property": "point defect", "of": {"defect": "Ge on Si's site"}, "method": {"name": "r²SCAN supercell at one k-point, searched from several starting structures in PBEsol, corrected for its size, and set against HSE06's band edges, with the energies of the states that are stable or nearly so from a larger supercell of 160 atoms", "program": "VASP 6.6.1, with our DFT code for the band edges and the permittivity, and pydefect 0.10.1 for the correction", "known_error": "This sort of defect wasn't checked systematically, but donors' levels deeper than 0.1 eV were 0.4 eV from measured ones on average, and anion vacancies' 0.6 eV; formation energies were 0.5 eV off for Schottky and Frenkel pairs, nearly all in halides, and a like calculation of neutral oxygen vacancies was 0.8 eV off; those tests had no larger supercell."}, "notes": ["Charges from +2 to −4 were calculated, in a supercell of 80 atoms whose images lie 10.5 Å apart. There, at one mean-value k-point, away from Γ, VASP relaxed 45 defect structures with PBEsol, and then, with r²SCAN, the best at each charge that the defect held. A relaxation stops, often at its first step in the second functional, once it is predicted to gain under 4 meV more in the first or 8 meV in the second, and that gain is counted. One that runs out of steps may have up to 50 meV left. The size correction (after Kumagai and Oba) uses a static permittivity of 5.3 to 6.4 by axis.", "The remaining notes are on the crystal's structure and ground state.", "The gap in r²SCAN is typically 20 to 30% too narrow, by our tests."], "caution": "Some of these results are doubtful; see the notes after them.", "structure": {"cell": {"a": 8.885, "b": 5.501, "c": 4.856}, "sites": [["Si", "8b", 0.1768, 0.1506, 0], ["O", "4a", 0, 0.2108, 0.0513], ["N", "8b", 0.2183, 0.1241, 0.6552]], "relaxed_in": "r²SCAN", "starting_structure": "a measured one from the Crystallography Open Database"}, "values": {"host_band_gap_eV": 6.61, "stable_charges": [0, -2], "transition_levels": [{"charges": "0/-2", "above_valence_band_eV": 5.27, "below_conduction_band_eV": 1.33}], "formation_energy_with_fermi_level_at_valence_band_top_eV": {"0": 1.48, "-1": 7.29, "-2": 12.02, "-3": 18.88, "-4": 25.68}, "formation_energy_with_fermi_level_in_mid_gap_eV": 1.48, "growth_for_these_energies": {"favours_the_defect": "most", "chemical_potentials_from_elements_at_0_K_eV": {"Ge": 0.0, "Si": -1.71}, "in_equilibrium_with": ["elemental Ge", "N₂ gas at 1000 K and 1 bar", "solid SiO₂ from the Materials Project"]}}, "ground_state": {"method": "r²SCAN", "program": "our DFT code", "energy_above_hull_meV_per_atom": 0, "magnetic_order": "none"}, "notes_on_the_results": {"notes": ["Aligned by the mean electrostatic potential, HSE06's valence-band top lies 0.71 eV below r²SCAN's, and its conduction-band bottom 0.27 eV above r²SCAN's, whose gap is 5.63 eV with the supercell's settings. Unless it is said below, a deep level stays put while those edges move, so its depth changes by that edge's shift.", "With r²SCAN, VASP also relaxed the states that are stable or nearly so in a larger supercell, of 160 atoms whose images lie 13.2 Å apart, and corrected them likewise. That changed their energies by −0.03 eV at +1 with the hole trapped, −0.02 eV at 0, +0.02 eV at −1, +0.03 eV at −2 and −0.02 eV at −3. The results include those changes, while the structures, the relaxation that follows a capture and any other state's energy are the first cell's. Counting from the valence-band top, the first cell alone gave (+1/0) at 0.35 eV; (0/−2) at 5.25 eV. Not all of that is settled.", "The level (0/−2) takes more than one electron at once (negative U), and there the charge −1 lies 0.54 eV higher.", "At a charge of 0, it has 1 O at 1.77 Å and 3 N at 1.82 Å, where Si had 1 O at 1.62 Å and 3 N at 1.72 Å. At a charge of −2, it has 3 N at 1.93 Å and 1 O at 2.30 Å, where Si had 1 O at 1.62 Å and 3 N at 1.72 Å, and lies 0.4 Å off the site, and one O atom has moved 1.5 Å away from the defect's site. At a charge of +1 the defect has the localised hole. 66% of its orbital is on one N. The N's 3 bonds to Si, of 1.72 Å, lengthen by 0.07 Å.", "At a charge of −4 it or the atoms near it can rearrange, but the best such structure that was found misses being stable by 0.45 eV where it comes nearest: it has 2 N at 1.98 to 2.15 Å and 1 Si at 2.35 Å, where Si had 1 O at 1.62 Å and 3 N at 1.72 Å (of which 1 O is now 2.89 Å away and 1 N is now 3.17 Å away), and lies 1.5 Å off the site, and one O atom has moved 1.7 Å off its site.", "The following capture's numbers are only for information, and aren't settled, since the energy of one of its two charges isn't. At a charge of +1 the defect can capture an electron from the conduction-band bottom, which frees 6.25 eV. The atoms then move, by 1.3 amu^½ Å in mass-weighted distance, and give 0.90 eV to phonons, so the emission peaks at 5.35 eV. Of that relaxation, 0.26 eV is the correction for the cell's size, mostly for the ions' polarisation beyond it. The motion and its forces are only those within the cell. By the forces that set off that motion, the phonons' mean energy is 95 meV, and so the Huang–Rhys factor is 9.5. That makes the band 0.69 eV wide at half its height in the cold, and 0.71 eV at 300 K. The two states' parabolas cross 7.9 eV up, which is the classical barrier to capture without light. Any error in HSE06's gap passes into these energies.", "A hole traps itself beside it by 0.35 eV, and in the perfect crystal by 0.26 eV, so the defect hardly binds it, and the energy and levels at a charge of +1 aren't counted.", "These numbers aren't settled, and are only for information. With the Fermi level at the valence-band top, the formation energy came out at 4.52 eV at a charge of +2 and 1.12 eV at +1. A localised carrier's energy is from an orbital of the distorted cell without it, and moves with its band edge from r²SCAN to HSE06. Counted from the valence-band top, the runs put the level (+1/0) at 0.35 eV.", "N₂ and O₂ are taken as no richer than at 1000 K and 1 bar, and all else is at 0 K. With the Fermi level less than 0.60 eV below the conduction-band bottom its energy is below zero, so it would form until it had pushed the Fermi level back.", "The size correction reaches 4.7 eV in the first supercell, so the energy at a charge of −3 and −4 is less sure. An electron that might trap itself beside it wasn't sought. Only the nearest neighbours are listed, so longer bonds may be left out. HSE06 often makes so wide a gap too narrow, by a few tenths of an eV or, in the widest, by over 2 eV, so levels may lie further from one edge or both than is given, and one just inside the true gap may be missed. The edges' error also passes into the formation energies of charged states, and of those with a shallow or localised carrier.", "This defect has settled charges or levels only in r²SCAN, so no other functional confirms them. The defect wasn't calculated in DD-RSH-CAM.", "Across a series of dopants on Si's site in this crystal, r²SCAN, HSE06 and DD-RSH-CAM mostly agree on the trend of the levels that all three give as values. Among 9 dopants, 36 pairs of those levels have the same charges and lie at least 5% of the gap apart in some functional, and all three put 34 of these pairs in the same order. That leaves out any level that one of them doesn't settle, on which they may agree less. On whether a dopant can turn positive, negative, both or neither anywhere in the gap, they agree for 6 of the 7 whose stable charges all three give."]}, "run_times": {"this_property": ["Our DFT code, r²SCAN single point (10 atoms, 72 k-points): 4 s on 4 vCPUs (AMD EPYC).", "Our DFT code, HSE06 single point with band energies (10 atoms, 60 k-points, bands at 2 k-points): 28 s on 16 vCPUs (AMD EPYC).", "Our DFT code, r²SCAN single point with band energies (10 atoms, 180 k-points, bands at 4 k-points): 5 s on 4 vCPUs (AMD EPYC).", "Our DFT code, r²SCAN DFPT Γ-point phonons, permittivity and Born charges with their ground state (10 atoms, 72 k-points, further k-points of its own for the field's response): 14 s on 16 vCPUs (AMD EPYC).", "pydefect, finite-size charge corrections, 53 runs: 2 to 4 s each on 4 vCPUs (AMD EPYC), summing to 1.8 min.", "Its runs, timed or not, include those on the perfect crystal, and any on an element, but not those behind its hull of competing phases."]}}